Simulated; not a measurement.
{"formula": "SrPb2S3", "space_group": "Immm", "property": "spin–orbit splittings at the band edges", "method": {"name": "r²SCAN with spin–orbit coupling", "program": "dft", "known_error": "In our tests on 11 semiconductors with no atom heavier than tellurium, r²SCAN's split-off energies were typically 5% under the measured ones (in Carrier and Wei, arXiv:cond-mat/0403409), while its gaps are usually too narrow, and its spin splittings have had only one test against measurement (Sakano et al., arXiv:1205.3005)."}, "notes": ["The bands, and so the gap, were made self-consistent with spin–orbit coupling, with no atom moved.", "The crystal has an inversion, which with time reversal keeps every level twofold, so no band's spins are split.", "Coordinates of k are in the reciprocal axes of the conventional cell.", "The remaining notes are on the crystal's structure and ground state.", "Without spin–orbit coupling, the gap in r²SCAN+rVV10 of a compound of Pb, Bi or Po can be far wider than the real one, as it is in PbTe and Bi₂Te₃.", "With spin–orbit coupling a gap in r²SCAN+rVV10 is usually too narrow, so it needn't be nearer the real one than the gap without."], "caution": "Some of these results are doubtful; see the notes after them.", "structure": {"cell": {"a": 4.223, "b": 5.963, "c": 12.685}, "sites": [["Sr", "2a", 0, 0, 0], ["Pb", "4i", 0, 0, 0.3332], ["S", "2d", 0.5, 0, 0.5], ["S", "4j", 0.5, 0, 0.1661]], "relaxed_in": "r²SCAN+rVV10", "starting_structure": "a calculated one from the Alexandria database"}, "values": {"r²SCAN_gap_without_the_coupling_eV": 1.73, "r²SCAN_gap_with_the_coupling_eV": 1.1, "valence_top_at": "near k = (0, 0.56, 0)", "conduction_bottom_at": "near k = (0, 0.56, 0)", "valence_spin_splitting_meV": 0, "valence_spin_splitting_coefficient_α_eV_Å": 0, "conduction_spin_splitting_meV": 0, "conduction_spin_splitting_coefficient_α_eV_Å": 0}, "ground_state": {"method": "r²SCAN+rVV10", "program": "dft", "energy_above_hull_meV_per_atom": 9, "magnetic_order": "none"}, "notes_on_the_results": {"notes": ["Without the coupling, the conduction edge at the zone-boundary point k = (0.5, 0.5, 0) has three levels within 1.14 eV. With it, the second pair of levels there lies 892 meV higher than the first, and the third 1.47 eV higher. The closest fit to one threefold level has a split-off energy of 772 meV. That doesn't count as a value, since levels so far apart may be unrelated, and fit by chance.", "Without the coupling, the valence edge isn't a threefold level that lies clear of the other bands, so it gets no split-off energy."]}, "run_times": {"this_property": ["r²SCAN single point, 2 runs (6 atoms): 5 s (64 k-points) and 12 s (243 k-points) on 4 vCPUs (Intel Xeon).", "r²SCAN single point with band energies, 3 runs (6 atoms, 64 k-points): from 6 s (bands at 22 k-points) to 10 s (bands at 80 k-points) on 4 vCPUs (Intel Xeon), summing to 25 s.", "r²SCAN+SOC single point with band energies (6 atoms, 64 k-points, with a search for the band edges over many further k-points): 9 s on 16 vCPUs (AMD EPYC).", "Together these used 5.2 vCPU-minutes."]}}